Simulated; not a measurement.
{"formula": "Nb3SBr7", "space_group": "P3m1", "property": "point defect", "of": {"defect": "Se on Br's site", "site": ["Br", "3d", 0.8308, 0.1692, 0.7324]}, "method": {"name": "r²SCAN+rVV10 supercell at one k-point, searched from several starting structures in PBEsol, corrected for its size, and set against HSE06's band edges", "program": "VASP 6.6.1, with our DFT code for the band edges and the permittivity, our DFT code for the search for higher spins, and pydefect 0.10.1 for the correction", "known_error": "Twenty-four acceptors' levels were 0.26 eV from measured ones on average, and mostly too deep; formation energies were 0.5 eV off for Schottky and Frenkel pairs, nearly all in halides, and a like calculation of neutral oxygen vacancies was 0.8 eV off."}, "notes": ["Only the nearest neighbours are listed, so longer bonds may be left out."], "caution": "Some of these results are doubtful; see the notes after them.", "structure": {"cell": {"a": 7.114, "c": 6.32}, "sites": [["Nb", "3d", 0.1347, 0.8653, 0], ["S", "1a", 0, 0, 0.2729], ["Br", "1b", "1/3", "2/3", 0.7775], ["Br", "3d", 0.5017, 0.4983, 0.2283], ["Br", "3d", 0.8308, 0.1692, 0.7324]], "relaxed_in": "r²SCAN+rVV10", "starting_structure": "a calculated one from the Materials Project"}, "values": {"host_band_gap_eV": 1.6, "stable_charges": null, "transition_levels": [{"charges": "+1/0", "above_valence_band_eV": null, "below_conduction_band_eV": null}, {"charges": "0/-1", "above_valence_band_eV": 0.97, "below_conduction_band_eV": 0.64}], "formation_energy_with_fermi_level_at_valence_band_top_eV": {"+1": null, "0": 0.5, "-1": 1.47}, "formation_energy_with_fermi_level_in_mid_gap_eV": 0.5, "growth_for_these_energies": {"favours_the_defect": "most", "chemical_potentials_from_elements_at_0_K_eV": {"Se": -0.88, "Br": -1.08}, "in_equilibrium_with": ["Br₂ gas at 1000 K and 1 bar", "solid Nb₂S₃ from our own calculations", "solid Nb₃SeBr₇ (structure by analogy)"]}, "unpaired_electrons": {"+1": null, "0": 1, "-1": 0}, "capture_of_a_carrier": {"charge_before": -1, "captures": "hole", "zero_phonon_line_eV": 0.97, "relaxation_energy_eV": null, "mean_phonon_energy_meV": null, "huang_rhys_factor": null, "classical_barrier_to_nonradiative_capture_eV": null, "emission_peak_if_radiative_eV": null, "emission_width_at_300_K_eV": null}}, "ground_state": {"method": "r²SCAN+rVV10", "program": "our DFT code", "energy_above_hull_meV_per_atom": 0, "magnetic_order": "none"}, "notes_on_the_results": {"notes": ["Charges from +1 to −1 were calculated, in a supercell of 55 atoms whose images lie 9.5 Å apart. There, at one mean-value k-point, away from Γ, VASP relaxed ten defect structures with PBEsol, and then, with r²SCAN+rVV10, the best at each charge that the defect held. A relaxation stops, often at its first step in the second functional, once it is predicted to gain under 4 meV more in the first or 8 meV in the second, and that gain is counted. One that runs out of steps may have up to 50 meV left. The size correction (after Kumagai and Oba) uses a static permittivity of 5.2 to 9.4 by axis. Of three sites it is on the one that is lowest at a charge of −1, by 0.42 and 0.51 eV in PBEsol. Its other charges were started only there, and on another site its levels may differ.", "Aligned by the mean electrostatic potential, HSE06's valence-band top lies 0.35 eV below r²SCAN+rVV10's, and its conduction-band bottom 0.31 eV above r²SCAN+rVV10's, whose gap is 0.94 eV with the supercell's settings. Unless it is said below, a deep level stays put while those edges move, so its depth changes by that edge's shift.", "At a charge of −1, it has 2 Nb at 2.48 Å, where Br had 2 Nb at 2.55 Å. At a charge of 0, with one unpaired electron and 82% of the atoms' spin on two Nb, it has 2 Nb at 2.47 Å, where Br had 2 Nb at 2.55 Å. At a charge of +1, it has 2 Nb at 2.47 Å, where Br had 2 Nb at 2.55 Å.", "Where a closed shell's last filled and first empty orbitals lay close in energy and were at least partly localised, our DFT code relaxed it in r²SCAN+rVV10 both without spin and as a triplet. For the charge of +1, where they lay 0.10 eV apart, the triplet puts a hole into the valence band, and so isn't counted as a state of the defect; its total energy is 0.13 eV lower than the closed shell's. With the true, wider gap the defect might hold such a triplet, so the spin at +1 is unsure in r²SCAN+rVV10. No state with opposed spins and no net moment was sought.", "At a charge of −1 the defect can capture a hole from the valence-band top, which frees 0.97 eV. The energy that the atoms then give to phonons is uncertain, since before they move the captured carrier may lie partly in a band, so it isn't given, and nor is what follows from it. Any error in HSE06's gap passes into these energies.", "This method gives each carrier all of its band edge's move from r²SCAN to HSE06, or none of it, though a carrier may really take a part. Carriers that several atoms near the defect share are given none, which may leave the calculated state too low at a charge of +1 and 0. So the energy at a charge of +1 turns on that, and isn't settled. That leaves the list of stable charges and the level (+1/0) unsettled.", "These numbers aren't settled, and are only for information. The charges that came out stable are +1, 0 and −1. With the Fermi level at the valence-band top, the formation energy came out at 0.39 eV at a charge of +1. Counted from the valence-band top, the runs put the level (+1/0) at 0.11 eV.", "Br₂ is taken as no richer than at 1000 K and 1 bar, and all else is at 0 K. With the Fermi level less than 0.14 eV below the conduction-band bottom its energy is below zero, so it would form until it had pushed the Fermi level back.", "The remaining notes are on the crystal's structure and ground state.", "At its size, the gap in r²SCAN+rVV10 is typically 20 to 40% too narrow, by our tests, and can be under half the real one."]}, "run_times": {"this_property": ["Our DFT code, r²SCAN single point, 2 runs (11 atoms): 9 s (48 k-points) and 15 s (162 k-points) on 4 vCPUs (AMD EPYC).", "Our DFT code, r²SCAN single point with band energies (11 atoms, 5×5×5 k-mesh, bands at 75 k-points): 10 s on 16 vCPUs (AMD EPYC).", "Our DFT code, r²SCAN single point with band energies (11 atoms, 5×5×5 k-mesh, bands at 29 k-points): 16 s on 4 vCPUs (AMD EPYC).", "Our DFT code, HSE06 single point with band energies (11 atoms, 80 k-points, bands at 1 k-point): 41 s on 16 vCPUs (AMD EPYC).", "Our DFT code, r²SCAN single point with band energies (11 atoms, 80 k-points, bands at 4 k-points): 9 s on 4 vCPUs (AMD EPYC).", "Our DFT code, r²SCAN DFPT Γ-point phonons, permittivity and Born charges with their ground state (11 atoms, 5×5×5 k-mesh, further k-points of its own for the field's response): 40 s on 16 vCPUs (AMD EPYC).", "pydefect, finite-size charge corrections, 12 runs: 2 to 5 s each on 4 vCPUs, summing to 36 s.", "Our DFT code, r²SCAN+rVV10 relaxation of a supercell's atoms, to compare its spins, 2 runs (55 atoms, 1 k-point): 2.9 min (4 steps) and 14 min (spin-polarised, 7 steps) on 4 vCPUs (Intel Xeon).", "Its runs, timed or not, include those on the perfect crystal, and any on an element, but not those behind its hull of competing phases."]}}